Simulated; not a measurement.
{"formula": "Sr2Ir2Zn", "space_group": "Immm", "property": "electric field gradients and quadrupole couplings", "method": {"name": "r²SCAN", "program": "dft", "known_error": "These runs use the DFT code's usual PAW data, as the ground state did."}, "notes": ["The gradients are for atoms at rest. Vzz is the tensor's principal value of largest size. A coupling is the size of eQVzz/h, for the isotope's tabulated quadrupole moment Q (Stone, IAEA, INDC(NDS)-0833, 2021).", "Spin–orbit coupling is left out, which can move the gradients at and beside Ir. In our tests it moved some heavy elements' by next to nothing, and Bi's in Bi₂Se₃ by over half.", "The gradients are those of the magnetic state, whose order, uneven filling of the orbitals or slight distortion can give a site a gradient or an asymmetry that the structure's symmetry forbids. Where it makes a site's atoms differ, the largest is given. An NQR line leaves out the hyperfine field of that order, which would split it.", "The remaining notes are on the crystal's structure and ground state.", "The magnetic orders were compared without spin–orbit coupling, which is strong on Ir, and can change which is lowest."], "caution": "Some of these results are doubtful; see the notes after them.", "values": {"sites": {"Sr": {"Vzz_1e21_V_per_m2": -8.41, "asymmetry": 0.87, "isotope": "87Sr", "quadrupole_coupling_size_MHz": 62.0, "highest_NQR_line_MHz": 9.67}, "Ir": {"Vzz_1e21_V_per_m2": -18.7, "asymmetry": 0.77, "Vzz_axis": "along b (towards a neighbouring Ir)", "isotope": "191Ir", "quadrupole_coupling_size_MHz": 369, "highest_NQR_line_MHz": 202}, "Zn": {"Vzz_1e21_V_per_m2": 8.77, "asymmetry": 0.93, "isotope": "67Zn", "quadrupole_coupling_size_MHz": 25.9, "highest_NQR_line_MHz": 6.92}}}, "structure": {"cell": {"a": 4.42, "b": 5.356, "c": 9.619}, "sites": [["Sr", "4i", 0, 0, 0.3052], ["Ir", "4g", 0, 0.2609, 0], ["Zn", "2b", 0, 0.5, 0.5]], "relaxed_in": "r²SCAN", "starting_structure": "a calculated one from the Alexandria database"}, "ground_state": {"method": "r²SCAN", "program": "dft", "energy_above_hull_meV_per_atom": 14, "magnetic_order": "ferromagnetic", "kind_of_order_is_decided_in_this_method": false}, "notes_on_the_results": {"notes": ["By Löwdin's projections in the DFT code, Ir's d orbitals hold 8.20 electrons, and dxy + dx²−y² − (dxz + dyz)/2 − dz² is +0.33, with z along the axis of Vzz. These counts move charge from anions to cations, so they compare only between sites with like neighbours, and to about 0.03 electron. A positive imbalance makes Vzz more positive, but uneven p orbitals, which aren't counted, often outweigh it.", "The gradient at Ir is less sure than the known error says.", "At Sr and Zn, a coarser mesh of k-points may change the gradient by up to a quarter, or by 0.04 × 10²¹ V/m² where it is small.", "Where the asymmetry is near 1, Vzz's sign and axis say little.", "The remaining notes are on the crystal's structure and ground state.", "The magnetic order is undecided, since the lowest states are too close to rank with confidence. DFT often gives a metal weak moments that the real one lacks, so this one's may not be real.", "Spin–orbit coupling takes the ground state's largest spin moment from 0.40 to 0.19 μB."]}, "run_times": {"this_property": ["r²SCAN single point with electric field gradients (5 atoms, 3,645 k-points, spin-polarised): 1.7 min on 16 vCPUs (Intel Xeon).", "r²SCAN single point with electric field gradients on a coarser k-mesh as a check (5 atoms, 1,944 k-points, spin-polarised): 1.7 min on 4 vCPUs (Intel Xeon).", "r²SCAN single point (5 atoms, 960 k-points, spin-polarised): 82 s on 4 vCPUs (AMD EPYC).", "Together these used 39 vCPU-minutes."]}}